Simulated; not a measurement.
{"formula": "Mg3TeSe2", "space_group": "Cc", "property": "electric field gradients and quadrupole couplings", "method": {"name": "r²SCAN+rVV10", "program": "dft", "known_error": "In our tests on 74 crystals, 83 quadrupole couplings of various elements lay typically 10% from the measured ones, and within 25% four times in five, though small ones can be far off."}, "notes": ["The gradients are for atoms at rest. Vzz is the tensor's principal value of largest size. A coupling is the size of eQVzz/h, for the isotope's tabulated quadrupole moment Q (Stone, IAEA, INDC(NDS)-0833, 2021). A site's number counts its element's sites in the structure's order.", "Spin–orbit coupling is left out, which can move the gradients at and beside Te. In our tests it moved some heavy elements' by next to nothing, and Bi's in Bi₂Se₃ by over half.", "The remaining notes are on the crystal's structure and ground state.", "The gap in r²SCAN+rVV10 is typically 20 to 30% too narrow, by our tests.", "With spin–orbit coupling a gap in r²SCAN+rVV10 is usually too narrow, so it needn't be nearer the real one than the gap without."], "caution": "Some of these results are doubtful; see the notes after them.", "values": {"sites": {"Mg1": {"Vzz_1e21_V_per_m2": 0.32, "asymmetry": 0.35, "Vzz_axis": "towards a neighbouring Te", "isotope": "25Mg", "quadrupole_coupling_size_MHz": 1.54, "highest_NQR_line_MHz": 0.453}, "Mg2": {"Vzz_1e21_V_per_m2": 0.35, "asymmetry": 0.25, "Vzz_axis": "towards a neighbouring Te", "isotope": "25Mg", "quadrupole_coupling_size_MHz": 1.66, "highest_NQR_line_MHz": 0.492}, "Mg3": {"Vzz_1e21_V_per_m2": -0.41, "asymmetry": 0.81, "Vzz_axis": "at 29° to its shortest bond (to Se)", "isotope": "25Mg", "quadrupole_coupling_size_MHz": 1.96, "highest_NQR_line_MHz": 0.536}, "Te": {"Vzz_1e21_V_per_m2": -2.37, "asymmetry": 0.31}, "Se1": {"Vzz_1e21_V_per_m2": 1.75, "asymmetry": 0.75}, "Se2": {"Vzz_1e21_V_per_m2": 2.57, "asymmetry": 0.51}}}, "structure": {"cell": {"a": 7.461, "b": 12.939, "c": 7.452, "beta": 109.3}, "sites": [["Mg", "4a", 0, 0.0824, 0], ["Mg", "4a", 0.0262, 0.239, 0.5018], ["Mg", "4a", 0.031, 0.4057, 0.0222], ["Te", "4a", 0.3934, 0.086, 0.1308], ["Se", "4a", 0.3928, 0.2544, 0.6339], ["Se", "4a", 0.3947, 0.4175, 0.1332]], "relaxed_in": "r²SCAN+rVV10", "starting_structure": "a calculated one from the Alexandria database"}, "ground_state": {"method": "r²SCAN+rVV10", "program": "dft", "energy_above_hull_meV_per_atom": 27, "magnetic_order": "none"}, "notes_on_the_results": {"notes": ["Where the asymmetry is near 1, Vzz's sign and axis say little."]}, "run_times": {"this_property": ["r²SCAN+rVV10 single point with electric field gradients (12 atoms, 5×5×5 k-mesh): 13 s on 16 vCPUs (AMD EPYC)."]}}